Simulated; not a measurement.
{"formula": "Na3InBi2", "space_group": "P2_1/c", "property": "orbital make-up of the electronic states", "method": {"name": "r²SCAN+rVV10, with Löwdin's projections of the states", "program": "our DFT code", "known_error": "In our tests on 61 crystals, our DFT code and VASP agreed within 0.05 eV on a centre and 1 point on a share nine times in ten, but another choice of orbitals often changes a share by 10 to 60% of itself, and typically moves a centre by 0.1 eV, or by 0.3 for an early metal's d and 0.7 for a metal's p."}, "notes": ["Our DFT code projects the states on free atoms' orbitals, made orthogonal by Löwdin's method, and our own script averages over energy, so counts and shares are approximate.", "A shell's centre is the mean energy of the middle 80% of its filled states, over all its element's atoms, and its marks are the means around their 10% and 90% points. Its count includes its share of the bonds, so a formally empty shell has one too.", "Energies are from the Fermi level, and states are counted down to −17 eV. A shell may have gaps between its marks, so its centre is a mean and needn't be a level. Weight in a distant band can pull a mark far out, and the centre too.", "Densities of states are of both spins, and are converged to about 5%, except beside narrow peaks and in dips. Those at the Fermi level are averaged over about 0.1 eV, so beside a steep edge they take in its tail.", "The rest of the states lies in shells that aren't named, such as most elements' outer s, or in no orbital, as between the atoms. Most metals' empty p shells aren't projected on, so their neighbours' counts and shares take in part of that weight.", "These states are calculated without spin–orbit coupling, which would split Bi 6p and In 5p.", "The remaining notes are on the crystal's structure and ground state.", "The ground state's band edges weren't searched for again with spin–orbit coupling, so its gap with that may be too wide. The ground state's two gaps alone don't show whether spin–orbit coupling has inverted the bands."], "caution": "The crystal's structure or ground state is in some doubt; see the notes after the results.", "values": {"filled_shells": {"In 5s": {"electrons_per_atom": 1.2, "centre_eV": -5.65, "lower_mark_eV": -9.5, "upper_mark_eV": -4.0}, "In 5p": {"electrons_per_atom": 2.0, "centre_eV": null, "lower_mark_eV": null, "upper_mark_eV": -1.2}, "Bi 6s": {"electrons_per_atom": 1.7, "centre_eV": -10.6, "lower_mark_eV": -11.1, "upper_mark_eV": -7.8}, "Bi 6p": {"electrons_per_atom": 4.1, "centre_eV": -1.78, "lower_mark_eV": -4.2, "upper_mark_eV": -0.6}}, "states_at_the_fermi_level_per_eV_per_atom": 0.003, "mean_states_per_eV_per_atom_in_ranges_from_the_fermi_level": {"−1.5 to 0 eV": 0.47, "−0.3 to 0 eV": 0.059, "0 to 0.3 eV": 0.001, "0 to 1.5 eV": 0.21}, "shares_at_the_fermi_level_percent": {"Bi 6p": 91, "In 5p": 2, "Bi 6s": 2, "In 5s": 1, "the rest": 5}, "states_at_the_fermi_level_per_eV_per_atom_of_its_element": {"In 5s": 0.0, "In 5p": 0.0, "Bi 6s": 0.0, "Bi 6p": 0.007}}, "structure": {"cell": {"a": 18.706, "b": 9.192, "c": 12.569, "beta": 98.81}, "sites": [["Na", "4e", 0.05, 0.1863, 0.0836], ["Na", "4e", 0.0713, 0.0667, 0.8061], ["Na", "4e", 0.119, 0.6816, 0.7677], ["Na", "4e", 0.219, 0.1783, 0.4252], ["Na", "4e", 0.2376, 0.0652, 0.1465], ["Na", "4e", 0.285, 0.6854, 0.1093], ["Na", "4e", 0.3889, 0.1512, 0.7554], ["Na", "4e", 0.4096, 0.0753, 0.48], ["Na", "4e", 0.4486, 0.6762, 0.4302], ["In", "4e", 0.094, 0.5638, 0.0508], ["In", "4e", 0.2515, 0.5763, 0.385], ["In", "4e", 0.417, 0.5617, 0.7172], ["Bi", "4e", 0.0425, 0.1086, 0.355], ["Bi", "4e", 0.1243, 0.6308, 0.5017], ["Bi", "4e", 0.2094, 0.1032, 0.6879], ["Bi", "4e", 0.2958, 0.6202, 0.8464], ["Bi", "4e", 0.3678, 0.0953, 0.0131], ["Bi", "4e", 0.4688, 0.6342, 0.1691]], "relaxed_in": "r²SCAN+rVV10", "starting_structure": "a measured one from the Crystallography Open Database"}, "ground_state": {"method": "r²SCAN+rVV10", "program": "our DFT code", "energy_above_hull_meV_per_atom": 0, "magnetic_order": "none"}, "notes_on_the_results": {"notes": ["Part of In 5p lies far down, among the s bands, which pull its lower mark down to −10.5 eV, and can pull its centre too, which comes out at −3.44 eV, so neither is given as a value.", "Within 1.5 eV of the Fermi level the density of states, per eV and atom and averaged over about 0.1 eV, is highest (0.67) at −0.75 eV. Unaveraged, it is under 0.002, as in a gap or a very light band, from about −0.07 to +0.23 eV.", "The remaining notes are on the crystal's structure and ground state.", "The ground state's bands, in r²SCAN+rVV10, touch or overlap only slightly, and that functional can close a real gap."]}, "run_times": {"this_property": ["Our DFT code, r²SCAN+rVV10 single point with density of states (72 atoms, 36 k-points, 168-point k-mesh for the density of states): 38 min on 16 vCPUs (Intel Xeon)."]}}